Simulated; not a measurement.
{"formula": "Rb2SrPuO4", "space_group": "P2/m", "property": "magnetic ground state among collinear orders", "method": {"name": "r²SCAN", "program": "dft", "known_error": "On compounds of Ce, Yb and the actinides in our tests, it told rightly whether a magnet has a net moment or is an antiferromagnet in 29 of 41, and gave moments to 30 of 43 that have no magnetic order."}, "notes": ["The moments are spins alone, and a site's is that within a sphere whose radius is about 0.4 of its atom's shortest bond.", "A label such as O1 counts that element's sites, in the structure's order.", "The values with spin–orbit coupling rest on a further run, with no atom moved and the spins started along c. All the others leave it out. A small change in an actinide's spin doesn't show that the coupling matters little.", "A partly filled 5f shell has several states in r²SCAN, and a calculation can end in one that is up to 0.1 eV per atom above the lowest, with another gap and another ranking of the magnetic orders.", "The moments on plutonium are the spins alone, without the orbital moment, which opposes the spin and is usually as large or larger. The real moments on plutonium, and their order, may be quite different, or they may vanish.", "r²SCAN puts the filled 5f levels of plutonium too high and the empty ones too low, so the real gap may be much wider than r²SCAN's, as it was by 1.5 to 2 eV in our tests of three dioxides.", "With spin–orbit coupling a gap in r²SCAN is usually too narrow, so it needn't be nearer the real one than the gap without."], "caution": "Some of these results are doubtful; see the notes after them.", "structure": {"cell": {"a": 6.295, "b": 3.631, "c": 6.836, "beta": 108.21}, "sites": [["Rb", "1a", 0, 0, 0], ["Rb", "1e", 0.5, 0.5, 0], ["Sr", "1f", 0, 0.5, 0.5], ["Pu", "1g", 0.5, 0, 0.5], ["O", "2m", 0.2674, 0, 0.6778], ["O", "2n", 0.2946, 0.5, 0.3181]], "relaxed_in": "r²SCAN", "starting_structure": "a calculated one from the Alexandria database"}, "values": {"magnetic_order": "antiferromagnetic", "kind_of_order_is_decided_in_this_method": true, "net_moment_μB_per_formula_unit": 0.0, "site_moments_μB": {"Pu": [3.53, -3.53], "O1": [0.05, -0.05]}, "with_spin_orbit": {"sizes_of_spin_moments_μB": {"Pu": 3.37}}, "without_it_on_the_same_k_points": {"sizes_of_spin_moments_μB": {"Pu": 3.53}}, "list_of_orders": [{"order": "the ground state's order (spins opposed in all of the Pu–Pu pairs at 3.64 Å, all at 6.29 Å and all at 6.83 Å)", "energy_meV_per_magnetic_atom": -4.8}, {"order": "spins opposed in all of the Pu–Pu pairs at 3.64 Å, all at 6.29 Å and none at 6.83 Å", "energy_meV_per_magnetic_atom": -4.8}, {"order": "spins opposed in all of the Pu–Pu pairs at 3.64 Å, none at 6.29 Å and none at 6.83 Å", "energy_meV_per_magnetic_atom": -4.4}, {"order": "spins opposed in all of the Pu–Pu pairs at 3.64 Å, none at 6.29 Å and all at 6.83 Å", "energy_meV_per_magnetic_atom": -4.4}, {"order": "parallel spins", "energy_meV_per_magnetic_atom": 0}]}, "ground_state": {"method": "r²SCAN", "program": "dft", "energy_above_hull_meV_per_atom": 0}, "notes_on_the_results": {"notes": ["By their coarse meshes of k-points, the list's energies can be several meV off.", "Spins are opposed in all of the Pu–Pu pairs at 3.63 Å. The spins form alternating (1 1 −1) layers, 3.0 Å apart.", "This is the lowest state found from nine collinear starts. The list's distances and energies, per Pu, are from rougher runs with fewer k-points, on the structure relaxed from parallel spins. With the two compared states relaxed and with the full k-points, this state lies 5.1 meV per Pu below parallel spins. The list leaves out further states, from −1.8 up."]}}